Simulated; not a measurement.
{"formula": "CrSeS", "space_group": "P-6m2", "property": "altermagnetism and spin splitting", "method": {"name": "r²SCAN+rVV10", "program": "dft", "known_error": "Its classing of a given order agreed with a second analysis for all 137 antiferromagnets in our tests, so it is as sure as the calculated order and structure."}, "notes": ["These values belong to the calculated collinear order, which may well not be the real one, and another order would have others.", "The remaining notes are on the crystal's structure and ground state.", "r²SCAN+rVV10 can choose the wrong magnetic order, or give one to a crystal that really has none."], "caution": "The crystal's structure or ground state is in some doubt; see the notes after the results.", "structure": {"cell": {"a": 3.211, "c": 12.511}, "sites": [["Cr", "1a", 0, 0, 0], ["Cr", "1b", 0, 0, 0.5], ["Se", "2h", "1/3", "2/3", 0.1274], ["S", "2i", "2/3", "1/3", 0.3855]], "relaxed_in": "r²SCAN+rVV10", "starting_structure": "a calculated one from the Open Quantum Materials Database"}, "values": {"is_altermagnet": false, "largest_spin_moment_within_a_sphere_μB": 2.06}, "ground_state": {"method": "r²SCAN+rVV10", "program": "dft", "energy_above_hull_meV_per_atom": 214, "magnetic_order": "antiferromagnetic"}, "notes_on_the_results": {"notes": ["In the calculated order, spins are opposed in 2/3 of the Cr1–Cr1 pairs at 3.21 Å and in 2/3 of the Cr2–Cr2 pairs at 3.21 Å. An element's sites are numbered as they come in the structure. The real crystal's pattern can be another.", "It isn't an altermagnet, since a translation takes one spin's atoms to the other's, which makes the two spins' bands the same at every k-point. None of the orders that were searched is one.", "The remaining notes are on the crystal's structure and ground state.", "A non-collinear magnetic order, of which none was calculated, is likely to be lower.", "In its magnetic order, a distortion strains the crystal by up to 0.6% and shifts atoms by up to 0.01 Å, which is averaged out in the structure that is given.", "Calculated moments can open a gap as narrow as this crystal's in one that is really a metal, as r²SCAN's do in TaSe₂, though a real gap may also be wider."]}}